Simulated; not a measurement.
{"formula": "K4V2O5Se2", "space_group": "C2/m", "property": "orbital make-up of the electronic states", "method": {"name": "r²SCAN, with Löwdin's projections of the states", "program": "our DFT code", "known_error": "In our tests on 61 crystals, our DFT code and VASP agreed within 0.05 eV on a centre and 1 point on a share nine times in ten, but another choice of orbitals often changes a share by 10 to 60% of itself, and typically moves a centre by 0.1 eV, or by 0.3 for an early metal's d and 0.7 for a metal's p."}, "notes": ["Our DFT code projects the states on free atoms' orbitals, made orthogonal by Löwdin's method, and our own script averages over energy, so counts and shares are approximate.", "A shell's centre is the mean energy of the middle 80% of its filled states, over all its element's atoms, and its marks are the means around their 10% and 90% points. Its count includes its share of the bonds, so a formally empty shell has one too.", "What a shell has below the lowest energy that is counted, as in the 2s bands of N, O and F, is left out, so its count can be short.", "Energies are from the valence-band top, and states are counted down to −12 eV, or −17 for K 3p. A shell may have gaps between its marks, so its centre is a mean and needn't be a level. Weight in a distant band can pull a mark far out, and the centre too.", "The shares of the highest filled and the lowest empty state are means over any states that are degenerate with them. Those within 0.3 eV can differ, since a flatter band nearby can outweigh that state.", "The rest of the states lies in shells that aren't named, such as most elements' outer s, or in no orbital, as between the atoms. Most metals' empty p shells aren't projected on, so their neighbours' counts and shares take in part of that weight.", "These states are calculated without spin–orbit coupling, which would split Se 4p.", "The remaining notes are on the crystal's structure and ground state.", "The gap in r²SCAN is typically 20 to 30% too narrow, by our tests."], "structure": {"cell": {"a": 12.492, "b": 6.171, "c": 7.712, "beta": 105.68}, "sites": [["K", "2a", 0, 0, 0], ["K", "2c", 0, 0, 0.5], ["K", "4i", 0.2848, 0, 0.3324], ["V", "4i", 0.3904, 0, 0.793], ["O", "2b", 0, 0.5, 0], ["O", "8j", 0.1001, 0.2781, 0.3244], ["Se", "4i", 0.2172, 0, 0.8428]], "relaxed_in": "r²SCAN", "starting_structure": "a calculated one, made by putting other elements into a structure from the Materials Project or the Crystallography Open Database and relaxing it with the learned potential PET-OMat"}, "values": {"filled_shells": {"K 3p": {"electrons_per_atom": 6.0, "centre_eV": -13.14, "lower_mark_eV": -13.6, "upper_mark_eV": -12.7}, "V 3d": {"electrons_per_atom": 3.1, "centre_eV": -3.97, "lower_mark_eV": -5.3, "upper_mark_eV": -2.1}, "O 2p": {"electrons_per_atom": 4.8, "centre_eV": -3.51, "lower_mark_eV": -4.9, "upper_mark_eV": -2.1}, "Se 4p": {"electrons_per_atom": 4.9, "centre_eV": -1.26, "lower_mark_eV": -2.4, "upper_mark_eV": -0.2}}, "shares_within_0.3_eV_of_the_valence_band_top_percent": {"Se 4p": 81, "O 2p": 11, "V 3d": 4, "the rest": 3}, "shares_within_0.3_eV_of_the_conduction_band_bottom_percent": {"V 3d": 67, "Se 4p": 16, "O 2p": 11, "the rest": 7}, "shares_of_the_highest_filled_state_percent": {"Se 4p": 84, "O 2p": 11, "V 3d": 3, "the rest": 2}, "shares_of_the_lowest_empty_state_percent": {"V 3d": 67, "Se 4p": 14, "O 2p": 8, "the rest": 12}}, "ground_state": {"method": "r²SCAN", "program": "our DFT code", "energy_above_hull_meV_per_atom": 12, "magnetic_order": "none"}, "notes_on_the_results": {"notes": ["The highest energy at which K 3p holds most of the states is −12.60 eV, and the next band begins 0.95 eV above that."]}, "run_times": {"this_property": ["Our DFT code, r²SCAN single point with density of states (13 atoms, 100 k-points, 800-point k-mesh for the density of states): 65 s on 16 vCPUs (Intel Xeon)."]}}